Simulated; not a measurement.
{"formula": "Sr2TiO4", "space_group": "I4/mmm", "property": "point defect", "of": {"defect": "interstitial H"}, "method": {"name": "r²SCAN supercell at one k-point, searched from several starting structures in PBEsol, corrected for its size, and set against HSE06's band edges", "program": "VASP 6.6.1, with our DFT code for the band edges and the permittivity, and pydefect 0.10.1 for the correction", "known_error": "Hydrogen's levels were 0.07 eV from measured ones on average in eight semiconductors, though in wide gaps it came out deep where a shallow state is also seen; formation energies were 0.5 eV off for Schottky and Frenkel pairs, nearly all in halides, and a like calculation of neutral oxygen vacancies was 0.8 eV off."}, "notes": ["Charges from +1 to −1 were calculated, in a supercell of 63 atoms whose images lie 10.4 Å apart. There, at one mean-value k-point, away from Γ, VASP relaxed twelve defect structures with PBEsol, and then, with r²SCAN, the best at each charge that the defect held. A relaxation stops, often at its first step in the second functional, once it is predicted to gain under 4 meV more in the first or 8 meV in the second, and that gain is counted. One that runs out of steps may have up to 50 meV left. The size correction (after Kumagai and Oba) uses a static permittivity of 19 to 80 by axis.", "The remaining notes are on the crystal's structure and ground state.", "The gap in r²SCAN is typically 20 to 30% too narrow, by our tests."], "caution": "Some of these results are doubtful; see the notes after them.", "structure": {"cell": {"a": 3.889, "c": 12.584}, "sites": [["Sr", "4e", 0, 0, 0.3547], ["Ti", "2a", 0, 0, 0], ["O", "4c", 0, 0.5, 0], ["O", "4e", 0, 0, 0.1579]], "relaxed_in": "r²SCAN", "starting_structure": "a measured one from the Crystallography Open Database"}, "values": {"host_band_gap_eV": 3.52, "stable_charges": [1, -1], "further_charges_may_be_stable": true, "transition_levels": [{"charges": "+1/-1", "above_valence_band_eV": 3.42, "below_conduction_band_eV": 0.1}], "formation_energy_with_fermi_level_at_valence_band_top_eV": {"+1": -1.65, "-1": 5.18}, "formation_energy_with_fermi_level_in_mid_gap_eV": 0.11, "growth_for_these_energies": {"favours_the_defect": "most", "chemical_potentials_from_elements_at_0_K_eV": {"H": -0.71}, "in_equilibrium_with": ["H₂ gas at 1000 K and 1 bar"]}}, "ground_state": {"method": "r²SCAN", "program": "our DFT code", "energy_above_hull_meV_per_atom": 0, "magnetic_order": "none"}, "notes_on_the_results": {"notes": ["Aligned by the mean electrostatic potential, HSE06's valence-band top lies 0.70 eV below r²SCAN's, and its conduction-band bottom 0.41 eV above r²SCAN's, whose gap is 2.41 eV with the supercell's settings. Unless it is said below, a deep level stays put while those edges move, so its depth changes by that edge's shift.", "The level (+1/−1) takes more than one electron at once, but there the charge 0 lies 0.10 eV higher by a hydrogen-like estimate, so near that a negative U isn't shown.", "At a charge of +1, it has 1 O at 0.97 Å. At a charge of −1, it has 4 Sr at 2.32 Å and 4 O at 2.54 Å.", "H₂ is taken as no richer than at 1000 K and 1 bar, and all else is at 0 K. Steam and hydrogen's other gaseous compounds are counted only as solids at 0 K, so in a crystal that hydrogen reduces easily the true formation energy is higher. With the Fermi level less than 1.65 eV above the valence-band top its energy is below zero, so it would form until it had pushed the Fermi level back.", "The level (+1/−1) lies inside r²SCAN's own conduction band, and would leave the gap if it moved with that edge to HSE06's. The level (+1/−1) lies so near the conduction-band bottom that the charge −1 may not be stable. Only its likeliest places were calculated, so a lower one may have been missed. Only the nearest neighbours are listed, so longer bonds may be left out. In such a compound of Ti, HSE06's gap may be too wide as well as too narrow, and the levels' depths err with it. The edges' error also passes into the formation energies of charged states, and of those with a shallow or localised carrier.", "The remaining notes are on the crystal's structure and ground state.", "Learned potentials relaxed some other structures of this formula and put them higher, and DFT didn't calculate them, so one may still be lower."]}, "run_times": {"this_property": ["Our DFT code, r²SCAN single point (7 atoms, 100 k-points): 4 s on 4 vCPUs (Intel Xeon 6975P-C).", "Our DFT code, HSE06 single point with band energies (7 atoms, 147 k-points, bands at 4 k-points): 29 s on 16 vCPUs (AMD EPYC).", "Our DFT code, r²SCAN single point with band energies (7 atoms, 243 k-points, bands at 4 k-points): 5 s on 4 vCPUs (AMD EPYC).", "Our DFT code, r²SCAN DFPT Γ-point phonons, permittivity and Born charges with their ground state (7 atoms, 147 k-points, further k-points of its own for the field's response): 22 s on 4 vCPUs (Intel Xeon 6975P-C).", "pydefect, finite-size charge corrections, 13 runs: 2 to 3 s each on 4 vCPUs (AMD EPYC), summing to 29 s.", "Its runs, timed or not, include those on the perfect crystal, and any on an element, but not those behind its hull of competing phases."]}}